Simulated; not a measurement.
{"formula": "ZnTaO3", "space_group": "P-1", "property": "Seebeck coefficient against doping and temperature", "of": {"carriers": "holes"}, "method": {"name": "Boltzmann equation at a constant relaxation time, on r²SCAN's bands with spin–orbit coupling", "program": "The DFT code and BoltzTraP2 26.3.1", "known_error": "In our only tests with gaps over 1 eV in r²SCAN, on three oxides and TiCoSb, whose gaps reach 2.2 eV, it fell short of all 14 measured coefficients, typically by a third. Our checks add no k-points between the lines that a note describes, so a value can occasionally be off by several times what they show, above all where many bands cross near an edge, as in a supercell."}, "notes": ["Each mass is that of one parabolic band with as many holes and the same conductivity or Seebeck coefficient.", "While one sign of carrier conducts, the coefficient depends on how the relaxation time changes with energy, and not on its length. The second set of values has scattering in proportion to the density of states, which in doped crystals missed measurements by more, nearly always falling short, and sometimes had the wrong sign.", "The highest power factor is sought among the dopings of 10¹⁷ to 10²¹ per cm³ that give the coefficient the carriers' own sign, and leave the Fermi level within 0.5 eV of the gap.", "Doping only moves the Fermi level in the static crystal's bands, which is crude at 10²¹ per cm³. Phonon drag and polarons are left out, and whether the crystal can be so doped or so heated isn't calculated.", "The remaining notes are on the crystal's structure and ground state.", "The gap of an oxide of Zn, Cd, In or tetravalent Sn in r²SCAN is often half the real one."], "caution": "Some of these results are doubtful; see the notes after them.", "structure": {"cell": {"a": 3.841, "b": 3.895, "c": 9.362, "alpha": 89.49, "beta": 78.11, "gamma": 87.16}, "sites": [["Zn", "2i", 0.223, 0.2854, 0.0046], ["Ta", "2i", 0.3246, 0.9655, 0.3519], ["O", "2i", 0.2027, 0.0055, 0.5926], ["O", "2i", 0.3285, 0.4876, 0.3537], ["O", "2i", 0.4244, 0.9919, 0.1449]], "relaxed_in": "r²SCAN", "starting_structure": "a calculated one from the Alexandria database"}, "values": {"net_doping_per_cm3": [1e+18, 1e+19, 1e+20, 1e+21], "seebeck_coefficient_microvolt_per_K": {"300 K": [585, 387, 194, 50], "600 K": [661, 463, 267, 102], "900 K": [712, 514, 317, 138]}, "seebeck_coefficient_with_scattering_by_density_of_states_microvolt_per_K": {"300 K": [551, 355, 171, 7], "600 K": [626, 428, 232, 47], "900 K": [667, 469, 272, 88]}, "seebeck_coefficient_by_axis_microvolt_per_K": {"best conducting": {"300 K": [586, 388, 195, 43], "600 K": [657, 459, 262, 91], "900 K": [703, 504, 308, 128]}, "second": {"300 K": [592, 394, 203, 105], "600 K": [712, 515, 322, 165], "900 K": [778, 580, 383, 187]}, "third": {"300 K": [516, 318, 123, 44], "600 K": [592, 394, 200, 85], "900 K": [656, 458, 264, 118]}}, "conductivity_over_relaxation_time_1e18_per_ohm_m_s": {"300 K": [0.029, 0.29, 2.8, 23], "600 K": [0.026, 0.26, 2.6, 22], "900 K": [0.023, 0.23, 2.3, 20]}, "conductivity_over_relaxation_time_by_axis_1e18_per_ohm_m_s": {"best conducting": {"300 K": [0.078, 0.77, 7.6, 61], "600 K": [0.07, 0.69, 6.8, 55], "900 K": [0.06, 0.6, 5.9, 50]}, "second": {"300 K": [0.0066, 0.066, 0.66, 7.5], "600 K": [0.0073, 0.073, 0.74, 9.4], "900 K": [0.0087, 0.087, 0.89, 10]}, "third": {"300 K": [0.0019, 0.019, 0.14, 0.36], "600 K": [0.00099, 0.0098, 0.085, 0.4], "900 K": [0.00065, 0.0065, 0.06, 0.38]}}, "undoped_seebeck_coefficient_microvolt_per_K": {"900 K": -344}, "undoped_seebeck_coefficient_with_scattering_by_density_of_states_microvolt_per_K": {"900 K": -697}, "undoped_seebeck_coefficient_by_axis_microvolt_per_K": {"best conducting": {"900 K": -9}, "second": {"900 K": -971}, "third": {"900 K": -570}}, "undoped_conductivity_over_relaxation_time_1e18_per_ohm_m_s": {"900 K": 2.6e-05}, "undoped_conductivity_over_relaxation_time_by_axis_1e18_per_ohm_m_s": {"best conducting": {"900 K": 5e-05}, "second": {"900 K": 2.7e-05}, "third": {"900 K": 8.6e-07}}, "undoped_carriers_of_each_sign_per_cm3": {"900 K": 410000000000000.0}, "fermi_level_below_the_valence_band_top_eV": {"300 K": [-0.11, -0.05, 0.02, 0.18], "600 K": [-0.28, -0.16, -0.03, 0.16], "900 K": [-0.47, -0.29, -0.1, 0.13]}, "conductivity_mass_in_electron_masses": {"300 K": [0.98, 0.98, 1.0, 1.2], "600 K": [1.1, 1.1, 1.1, 1.3], "900 K": [1.2, 1.2, 1.2, 1.4]}, "seebeck_mass_in_electron_masses": {"300 K": [2.0, 2.0, 2.0, 1.7], "600 K": [1.8, 1.8, 1.8, 1.8], "900 K": [1.8, 1.8, 1.8, 1.8]}, "highest_power_factor_over_relaxation_time_1e10_W_per_m_K2_s": {"300 K": 11, "600 K": 24, "900 K": 39}, "doping_at_that_power_factor_per_cm3": {"300 K": 1e+20, "600 K": 4e+20, "900 K": 8e+20}, "seebeck_coefficient_at_that_power_factor_microvolt_per_K": {"300 K": 164, "600 K": 155, "900 K": 156}, "gap_of_these_bands_eV": 2.09}, "ground_state": {"method": "r²SCAN", "program": "dft", "energy_above_hull_meV_per_atom": 122, "magnetic_order": "none"}, "notes_on_the_results": {"notes": ["The bands have a gap of 2.09 eV, against a gap of 2.10 eV without spin–orbit coupling.", "Within 0.3 eV of their top, the valence bands have maxima at the zone-boundary point k = (0, 0.5, −0.5) (one valley) and at the zone-boundary point k = (0.5, 0, 0) (one valley, 0.21 eV lower). Here k is in the reciprocal axes of the conventional cell. Valleys with a barrier of under 15 meV between them count as one. Where two bands cross, the interpolation can make the crossing look like a valley.", "The sums count the calculated bands' states within 1.2 eV of the band edges, with BoltzTraP2's limit on the Fermi function's argument (fd._FD_XMAX) set to 60. For the second set, our script finds the mean squared velocity at each energy in bins of 0.005 meV, on up to eight randomly shifted k-meshes.", "BoltzTraP2 interpolated the bands from 1,476 k-points that symmetry leaves distinct, and misses further points near the edges by about 1 meV. The crystal's lattice planes lie up to 9.2 Å apart, so each k-point near a band edge was put on a line of 12 across the zone, at right angles to those planes. As a check, the sums were repeated with lines of half as many, and with a Fourier series that is smoother from one line to the next, each time with other random shifts. That changes the given tables of Seebeck coefficients and conductivities by 1% or less, with a coefficient's size taken as at least 86 μV/K and at most 500.", "The undoped values hang on the gap, and the coefficient above all on the assumption that electrons and holes have the same relaxation time. At 900 K they hold only for a perfect crystal, since a real one's defects can outnumber so few carriers. At 300 and 600 K so few carriers cross the gap that they aren't given.", "The values without an axis are for grains of all orientations side by side. In so low a symmetry the axes are the conductivity's principal ones, which are found anew at each doping and temperature. It can conduct under 5% as well along the third as it does at best, so the coefficient there is of little use."]}, "run_times": {"this_property": ["r²SCAN+SOC single point with band energies, 3 runs (10 atoms, 72 k-points): from 27 s (bands at 146 k-points) to 32 s (bands at 303 k-points) on 16 vCPUs (AMD EPYC), summing to 87 s.", "r²SCAN+SOC single point with band energies, 4 runs (10 atoms, 72 k-points, bands at 201 k-points): 76 to 97 s each on 4 vCPUs (Intel Xeon), summing to 5.6 min.", "BoltzTraP2, band interpolation and Boltzmann transport, 3 runs (10 atoms, 6 bands): from 22 s (942 irreducible k-points) to 38 s (1,476 irreducible k-points) on 4 vCPUs (AMD EPYC), summing to 92 s.", "BoltzTraP2, band interpolation and search for valleys (10 atoms, 6 bands, 678 irreducible k-points): 13 s on 4 vCPUs (AMD EPYC).", "Together these used 53 vCPU-minutes."]}}